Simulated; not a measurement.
{"formula": "RbAgRuBr6", "space_group": "C2", "property": "magnetic ordering temperature, exchange couplings and magnons", "method": {"name": "r²SCAN+rVV10 fit to collinear orders' energies, with a classical Monte Carlo", "program": "The DFT code and UppASD 6.0.2", "known_error": "On insulators in our tests, it came within a quarter of the measured ordering temperature for 8 of 17, and was mostly too high."}, "notes": ["These values belong to the calculated collinear order, which may well not be the real one, and another order would have others.", "The couplings are from the energies of collinear orders, with the relaxed crystal held. 10 runs were made, in cells of up to 36 atoms. The k-meshes have 16 to 32 points.", "The model leaves out anisotropy, which can hold a collinear order against a small gain.", "The Curie–Weiss temperature is much rougher than an ordering temperature, and can have the wrong sign where couplings compete.", "A coupling's neighbours are the number of such pairs that an atom of its first site has, on average.", "With the same couplings, quantum spins S would have mean-field and Curie–Weiss temperatures (S + 1)/S times as large as these classical ones.", "The remaining notes are on the crystal's structure and ground state.", "Without a U, the gap in r²SCAN+rVV10 of a compound with moments on an open d shell can be several times too narrow.", "r²SCAN+rVV10 can choose the wrong magnetic order, or give one to a crystal that really has none."], "caution": "Some of these results are doubtful; see the notes after them.", "values": {"neel_temperature_K": null, "mean_field_temperature_K": null, "curie_weiss_temperature_K": -19, "model_keeps_the_order": false, "magnon_bandwidth_meV": null, "mean_spins_with_what_they_induce_μB": {"Ru": 2.0}, "chief_couplings": [{"pair": "Ru–Ru", "distance_Å": 6.87, "neighbours": 4, "spins": "opposed", "J_meV": -1.52}, {"pair": "Ru–Ru", "distance_Å": 7.16, "neighbours": 2, "spins": "opposed", "J_meV": 0.56}]}, "structure": {"cell": {"a": 7.191, "b": 11.698, "c": 7.161, "beta": 91.46}, "sites": [["Rb", "2a", 0, 0, 0], ["Ag", "2b", 0, 0.6842, 0.5], ["Ru", "2b", 0, 0.3323, 0.5], ["Br", "4c", 0.1472, 0.485, 0.6905], ["Br", "4c", 0.1713, 0.1866, 0.6916], ["Br", "4c", 0.2385, 0.821, 0.7245]], "relaxed_in": "r²SCAN+rVV10", "starting_structure": "a calculated one from the Alexandria database"}, "ground_state": {"method": "r²SCAN+rVV10", "program": "dft", "energy_above_hull_meV_per_atom": 81, "magnetic_order": "antiferromagnetic"}, "notes_on_the_results": {"notes": ["They are fitted to E = −Σ J e·e over pairs of unit vectors, so a positive J favours parallel spins. There are 3 couplings, out to 7.2 Å, which take in those of longer bonds. Of the couplings, 1 is too small to tell from none, and taken as none. The fit misses the energies by 0.21 meV per spin, where those energies span 7.5 meV per spin. So large a misfit could hide weak couplings that matter, so the results are rough. One of the orders lies 1.3 meV per spin below the calculated order.", "All of one atom's couplings add up to: Ru +4.97 meV. In such a sum each counts as positive where it favours this order. In the model, parallel spins lie 5.0 meV per spin above this order, with the structure held.", "Cooled in UppASD, the model ends in another collinear order, 1.1 meV per spin below this order. That gain is 31.1% of the cooled state's energy. In that state the Ru–Ru pairs at 7.16 Å that are opposed in this order have a mean cosine of +1.00.", "In a classical Monte Carlo (UppASD) the cooled state orders at 19 K, against 28 K in mean field. Since that state isn't the collinear order that was calculated, neither of its temperatures is given as a value.", "The remaining notes are on the crystal's structure and ground state.", "The crystal's relaxation began in space group P312 with 9 atoms in the primitive cell, and didn't keep that symmetry.", "The ground state leaves out spin–orbit coupling, which is strong on Ru, and can change or remove the moments, and with them the order and any gap."]}, "run_times": {"this_property": ["r²SCAN+rVV10 single point, 10 runs (spin-polarised): from 24 s (18 atoms, 32 k-points) to 1.7 min (36 atoms, 18 k-points) on 16 vCPUs (Intel Xeon), summing to 9.4 min.", "UppASD, classical Heisenberg Monte Carlo temperature scan with the model's ground state (2 spins and 6 couplings per cell, supercells of some thousands of spins): 24 s on 16 vCPUs (AMD EPYC).", "Together these used 2.6 vCPU-hours."]}}